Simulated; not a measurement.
{"formula": "V3Mo2Cr2", "space_group": "C2/m", "property": "orbital make-up of the electronic states", "method": {"name": "r²SCAN, with Löwdin's projections of the states", "program": "our DFT code", "known_error": "In our tests on 61 crystals, our DFT code and VASP agreed within 0.05 eV on a centre and 1 point on a share nine times in ten, but another choice of orbitals often changes a share by 10 to 60% of itself, and typically moves a centre by 0.1 eV, or by 0.3 for an early metal's d and 0.7 for a metal's p."}, "notes": ["Our DFT code projects the states on free atoms' orbitals, made orthogonal by Löwdin's method, and our own script averages over energy, so counts and shares are approximate.", "A shell's centre is the mean energy of the middle 80% of its filled states, over all its element's atoms, and its marks are the means around their 10% and 90% points. Its count includes its share of the bonds, so a formally empty shell has one too.", "Energies are from the Fermi level, and states are counted down to −17 eV. A shell may have gaps between its marks, so its centre is a mean and needn't be a level. Weight in a distant band can pull a mark far out, and the centre too.", "Densities of states are of both spins, and are converged to about 5%, except beside narrow peaks and in dips. Those at the Fermi level are averaged over about 0.1 eV, so beside a steep edge they take in its tail.", "The rest of the states lies in shells that aren't named, such as most elements' outer s, or in no orbital, as between the atoms. Most metals' empty p shells aren't projected on, so their neighbours' counts and shares take in part of that weight.", "The remaining notes are on the crystal's structure and ground state.", "r²SCAN puts the magnetic metals Cr, Fe and Co too low in energy beside many of their compounds, so one that has been made can seem unstable, most of all where that element is among its competing phases.", "r²SCAN can give a metal moments that are too large, or that the real one lacks, and can choose the wrong order."], "structure": {"cell": {"a": 9.486, "b": 3.004, "c": 6.746, "beta": 98.13}, "sites": [["V", "2a", 0, 0, 0], ["V", "4i", 0.1434, 0, 0.4264], ["Mo", "4i", 0.4274, 0, 0.2824], ["Cr", "4i", 0.2841, 0, 0.8581]], "relaxed_in": "r²SCAN", "starting_structure": "a calculated one from the Alexandria database"}, "values": {"filled_shells": {"V 3d": {"electrons_per_atom": 3.9, "centre_eV": -1.63, "lower_mark_eV": -3.5, "upper_mark_eV": -0.4}, "Mo 4d": {"electrons_per_atom": 5.4, "centre_eV": -2.32, "lower_mark_eV": -3.9, "upper_mark_eV": -0.7}, "Cr 3d": {"electrons_per_atom": 5.1, "centre_eV": -1.84, "lower_mark_eV": -3.5, "upper_mark_eV": -0.6}}, "states_at_the_fermi_level_per_eV_per_atom": 0.68, "mean_states_per_eV_per_atom_in_ranges_from_the_fermi_level": {"−1.5 to 0 eV": 1.4, "−0.3 to 0 eV": 0.85, "0 to 0.3 eV": 0.53, "0 to 1.5 eV": 0.73}, "shares_at_the_fermi_level_percent": {"V 3d": 47, "Cr 3d": 22, "Mo 4d": 14, "the rest": 17}, "states_at_the_fermi_level_per_eV_per_atom_of_its_element": {"V 3d": 0.75, "Mo 4d": 0.34, "Cr 3d": 0.52}}, "ground_state": {"method": "r²SCAN", "program": "our DFT code", "energy_above_hull_meV_per_atom": 76, "magnetic_order": "antiferromagnetic"}, "notes_on_the_results": {"notes": ["Within 1.5 eV of the Fermi level the density of states, per eV and atom and averaged over about 0.1 eV, is highest (1.82) at −0.95 eV. It stays above half of that from −2.53 to −0.23 eV, which reaches beyond those 1.5 eV. Within 1.5 eV of the Fermi level it is lowest (0.40) at +0.40 eV."]}, "run_times": {"this_property": ["Our DFT code, r²SCAN single point with density of states (14 atoms, 12×12×12 k-mesh, 23×23×23 k-mesh for the density of states, spin-polarised): 11 min on 16 vCPUs (Intel Xeon)."]}}